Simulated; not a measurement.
{"step": "Al(N(CH3)2)(Cp)* → Al(N(CH3)2)* + (Cp)*", "abbreviations": {"Cp": "cyclopentadienyl, C5H5"}, "face": "RhAl(110)", "about": "Part of a network of reactions for the thermal atomic layer deposition of RhAl on itself. The slab was cut from the crystal at rev-vdW-DF2's lattice (a = 2.990 Å), and is 6.4 Å thick, with its lowest 50% of atoms held and Al and Rh outermost. In rev-vdW-DF2 it had the lowest surface energy of 8 endings of 5 low-index faces that aren't polar, each in its smallest cell, at chemical potentials midway between those of the film's equilibria with its two neighbouring solids. In rev-vdW-DF2's tests of this slab with Cl, CO and an adatom, a finer k-mesh than the energies' moved an energy of adsorption by up to 0.04 eV (2.3%), a wider cell (where the site was the same) by 0.009 eV (0.5%), and more held layers by 0.06 eV (3.7%), where the percentages are of those energies' mean size.", "method": "Plane-wave PAW DFT in our DFT code. rev-vdW-DF2 made the structures and vibrations, from starts that learned potentials proposed, and r²SCAN+rVV10, optB88-vdW and RPBE are single points on those structures. optB88-vdW is close kin to rev-vdW-DF2, so their agreement shows little, and RPBE has no dispersion, so it binds large fragments too weakly. A star marks what is adsorbed. Each fragment is alone in its cell on a clean face, where a film that grows is crowded and rough. Energies are electronic, with no zero-point energy unless they say so. The slab is Al32Rh32, with its lowest 32 atoms held, in a cell of 1.01 nm² by 25 Å, with a dipole correction. Its k-mesh is 2×2 shifted for structures and 3×3 for energies, which are extrapolated from a Gaussian smearing of 0.2 eV. Each energy had a search for lower electronic states. rev-vdW-DF2's also tested for a magnet, and the other methods have spin only where it found one. Wavenumbers are with the slab held still, so by the reduced mass the stretch of a bond to one of its atoms is too low, by up to about half where that atom is much the lighter. Reactants and products are each at their lowest found, and apart, from runs that aren't among those timed here. Atoms count as bonded within 1.22 times the sum of their covalent radii plus 0.1 Å, and hollows of different stacking aren't told apart.", "search": "The learned potential PET-MAD began 32 scans, and refined the lowest, which it also tried at 24 other places. Another learned potential climbed from 32 copies of the lowest tops. DFT tried 3 of the lowest paths, and a lower one may exist. Moves between sites and conformers are taken to be faster than the step. One calculator jumped between all these structures, which is the likely cause of any warning on its trajectory's energy.", "known_errors": ["Against 15 barriers of small molecules on Ru, Rh, Ir and NiAl, derived from measurements (three are those of functionals that match molecular beams, one of them RPBE), the mean absolute error was 0.41 eV (46% of the mean size) in rev-vdW-DF2, 0.50 (55%) in r²SCAN+rVV10, 0.35 (39%) in optB88-vdW and 0.16 (18%) in RPBE. On average rev-vdW-DF2 put the 7 from the gas 0.56 eV (77%) too low, the 5 splittings on the surface 0.29 eV (31%) too low and the 3 recombinations 0.28 eV (22%) too high. In rev-vdW-DF2, 29 differences between them of over 0.2 eV (0.87 on average) were 58% off, and 86% had the right sign. So rev-vdW-DF2 missed our pass mark (0.2 eV and 25%, with differences under 50% off and 85% right in sign). RPBE met it. Trends between faces are barely tested. No measured case had a halogen, a precursor or a large ligand, or was on Mo or a silicide.", "In all 26 whole reactions that were checked against tabulated enthalpies (of metal halides, carbonyls and RuO₄), all four methods put the way from the gaseous precursor to the film too far uphill, by a mean 1.6 to 1.9 eV a molecule (47% to 57% of the mean size). Their spread doesn't show this error, and how it's shared among the steps is unknown.", "A random 162 steps were searched again on PET-MAD alone, about three times as hard and from another seed. In rev-vdW-DF2 its top was over 0.1 eV lower (about 14% of a typical barrier) in 24, and that much higher in 11. Only 10 of the lower ones were converged saddles that lead to the products, and those were at most 0.5 eV lower.", "As a test of the program alone, VASP made r²SCAN+rVV10 single points on the same structures for 1099 steps of smaller fragments without spin. Its barriers differed from our DFT code's by a mean 0.004 eV (0.6% of their mean size), and by at most 0.03."], "outcome": "On the lowest proposed path DFT found no saddle, and its products relaxed straight back to the reactants. The path may rise further, so the barrier is a lower bound for it. The top is no stationary point: DFT relaxed it with its reacting coordinates held where PET-MAD's path was highest, and with springs on any other bond within the adsorbate that was about to part.", "top_above_the_reactants_eV": {"rev-vdW-DF2": -0.01, "r²SCAN+rVV10": -0.14, "optB88-vdW": 0.23, "RPBE": 0.13, "range": "0.37 eV, 290% of their mean size (0.37 eV without RPBE)"}, "reaction_energy_eV": {"rev-vdW-DF2": -0.19, "r²SCAN+rVV10": -0.26, "optB88-vdW": 0.0, "RPBE": -0.26, "range": "0.26 eV, 146% of their mean size (0.26 eV without RPBE)", "signs": "too near zero to tell"}, "rates": {"about": "By transition-state theory, at kT/h over the highest in free energy of the top and the two sides, with no tunnelling, diffusion or count of equivalent paths. Where two fragments meet, a constant is per site, and is to be multiplied by both coverages. The adsorbate's atoms vibrate harmonically on a rigid slab, with imaginary modes and those under 50 cm⁻¹ raised to that, which understates the entropy of what is loosely bound.", "°C": [200, 300, 400], "forward": {"rev-vdW-DF2_zero_point_change_to_the_top_eV": -0.05, "rev-vdW-DF2_prefactor_over_the_top_at_300_°C_per_s": "1.4e+12", "log10_rate_constant_per_s": {"rev-vdW-DF2": [12.8, 12.7, 12.6], "r²SCAN+rVV10": [13.0, 13.1, 13.1], "optB88-vdW": [10.3, 10.6, 10.9], "RPBE": [11.4, 11.5, 11.6], "range": [2.7, 2.5, 2.2], "range_without_RPBE": [2.7, 2.5, 2.2]}}, "backward": {"rev-vdW-DF2_zero_point_change_to_the_top_eV": -0.02, "rev-vdW-DF2_prefactor_over_the_top_at_300_°C_per_s": "3.3e+11", "log10_rate_constant_per_s": {"rev-vdW-DF2": [9.9, 10.2, 10.3], "r²SCAN+rVV10": [9.3, 9.9, 10.3], "optB88-vdW": [9.4, 9.7, 10.0], "RPBE": [7.7, 8.3, 8.8], "range": [2.2, 1.9, 1.5], "range_without_RPBE": [0.6, 0.5, 0.3]}}}, "in_rev-vdW-DF2": {"apart": {"Al(N(CH3)2)(Cp)*": "Al to 2 Al and 2 Rh; N to 1 Al", "Al(N(CH3)2)*": "Al to 2 Al and 2 Rh", "(Cp)*": "C to 1 Rh (×3)"}, "along_the_path": {"before": {"eV_against_the_top_on_the_structures_mesh": -0.07, "parting_Al1–C13_Å": 2.22, "bonded": "Al to 2 Al and 2 Rh; C to 1 Rh (×4); C to 1 Al"}, "top": {"eV_against_the_top_on_the_structures_mesh": 0.0, "parting_Al1–C13_Å": 2.52, "bonded": "Al to 2 Al and 2 Rh; C to 1 Rh (×4); C to 1 Al"}}, "at_the_top": {"bonds_to_the_slab_Å": {"Al1–Rh(s)": [2.45, 2.48], "Al1–Al(s)": [2.64, 2.92], "C11–Rh(s)": [2.28], "C13–Al(s)": [2.18], "C15–Rh(s)": [2.27], "C17–Rh(s)": [2.29], "C19–Rh(s)": [2.28]}, "own_bonds_Å": {"Al1–N6": 1.8, "C2–N6": 1.45, "N6–C7": 1.45, "Al1–C13": 2.52, "C11–C13": 1.5, "C13–C15": 1.5, "C15–C17": 1.43, "C11–C19": 1.43, "C17–C19": 1.48}, "bader_charge_e": 0.26, "bader_charges_e": {"Al1": 1.94, "C2": 0.35, "N6": -1.42, "C7": 0.36, "C11": -0.12, "C13": -0.59, "C15": -0.12, "C17": -0.14, "C19": -0.14}, "work_function_eV": {"clean": 5.05, "with_it": 4.17}, "d_band_centre_of_the_bonded_atoms_when_clean_eV": -1.61, "largest_move_of_a_slab_atom_Å": 0.15, "wavenumbers_cm-1": "17i 41 48 111 124 127 134 154 176 190 232 237 249 268 317 327 379 555 564 640 749 755 787 790 831 894 898 940 947 972 975 1031 1035 1057 1076 1120 1162 1185 1224 1257 1293 1324 1361 1395 1418 1420 1426 1448 1467 2842 2848 2871 2882 2915 2966 2972 3076 3082 3089 3095", "structure_Å": "Al1 0.00 0.00 1.79; C2 1.13 0.60 4.35; H3 0.49 0.91 5.21; H4 2.06 0.19 4.78; H5 1.40 1.51 3.79; N6 0.47 -0.36 3.49; C7 0.15 -1.60 4.17; H8 -0.55 -1.45 5.02; H9 1.06 -2.09 4.58; H10 -0.33 -2.31 3.47; C11 -3.44 1.02 2.08; H12 -3.77 0.07 2.50; C13 -2.01 1.47 2.18; H14 -1.53 1.12 3.11; C15 -2.08 2.96 2.08; H16 -1.30 3.60 2.50; C17 -3.45 3.38 2.03; H18 -3.81 4.33 2.41; C19 -4.30 2.17 2.03; H20 -5.32 2.18 2.41; Al(s) -1.61 1.18 0.06; Al(s) 1.88 -1.30 -0.04; Rh(s) 0.99 1.15 -0.16; Rh(s) -0.73 -1.28 -0.17; Rh(s) -4.23 1.22 -0.05; Rh(s) -2.53 3.63 -0.05"}}, "notes": ["In r²SCAN+rVV10 the top lies below the reactants or the products, so the barrier is only the rise to the higher of those."], "run_times": ["a search for a fragment's poses with the learned potential PET-MAD (84 atoms): 679 s on 16 vCPUs (Intel Xeon).", "a search for a step's saddles with the learned potential PET-MAD (84 atoms): 1,613 s on 16 vCPUs (AMD EPYC).", "rev-vdW-DF2 search for a saddle and its ends in our DFT code, with the learned potential PET-MAD choosing the steps, 2 runs (84 atoms): 345 to 469 s each on 16 vCPUs (AMD EPYC).", "rev-vdW-DF2 relaxation of a slab in our DFT code (64 atoms): 21 s on 16 vCPUs (AMD EPYC).", "rev-vdW-DF2 single point on a slab in our DFT code, with a search for lower electronic states, 3 runs (64 to 84 atoms): 12 to 173 s each on 16 vCPUs (AMD EPYC).", "r²SCAN+rVV10 single point on a slab in our DFT code, with a search for lower electronic states, 2 runs (64 to 84 atoms): 72 to 160 s each on 16 vCPUs (AMD EPYC, Intel Xeon).", "optB88-vdW single point on a slab in our DFT code, with a search for lower electronic states, 2 runs (64 to 84 atoms): 21 to 55 s each on 16 vCPUs (AMD EPYC, Intel Xeon).", "RPBE single point on a slab in our DFT code, with a search for lower electronic states, 2 runs (64 to 84 atoms): 18 to 38 s each on 16 vCPUs (AMD EPYC, Intel Xeon).", "searches for saddles and their ends with a learned potential, and not DFT (84 atoms): 27 s on one shared H100.", "rev-vdW-DF2 force constants of an adsorbate by finite differences in our DFT code, 4 runs (84 atoms): 421 to 1,597 s each on 16 vCPUs (Intel Xeon)."]}